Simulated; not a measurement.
{"formula": "Mg3ZnO4", "space_group": "Pmmm", "property": "point defect", "of": {"defect": "interstitial Mg"}, "method": {"name": "r²SCAN supercell at one k-point, searched from several starting structures in PBEsol, corrected for its size, and set against HSE06's band edges", "program": "VASP 6.6.1, with our DFT code for the band edges and the permittivity, and pydefect 0.10.1 for the correction"}, "notes": ["Charges from +2 to 0 were calculated, in a supercell of 96 atoms whose images lie 10.3 Å apart. There, at one mean-value k-point, away from Γ, VASP relaxed six defect structures with PBEsol, and then, with r²SCAN, the best at each charge that the defect held. A relaxation stops, often at its first step in the second functional, once it is predicted to gain under 4 meV more in the first or 8 meV in the second, and that gain is counted. One that runs out of steps may have up to 50 meV left. The size correction (after Kumagai and Oba) uses a static permittivity of 11.9 to 13.0 by axis.", "Only its likeliest places were calculated, so a lower one may have been missed. Only the nearest neighbours are listed, so longer bonds may be left out.", "The remaining notes are on the crystal's structure and ground state.", "The gap in r²SCAN is typically 20 to 30% too narrow, by our tests."], "caution": "Some of these results are doubtful; see the notes after them.", "values": {"stable_charges": null, "transition_levels": null, "formation_energy_with_fermi_level_at_valence_band_top_eV": null, "formation_energy_with_fermi_level_in_mid_gap_eV": null}, "structure": {"cell": {"a": 2.988, "b": 4.219, "c": 5.968}, "sites": [["Mg", "1a", 0, 0, 0], ["Mg", "2t", 0.5, 0.5, 0.2501], ["Zn", "1c", 0, 0, 0.5], ["O", "1e", 0, 0.5, 0], ["O", "1g", 0, 0.5, 0.5], ["O", "2s", 0.5, 0, 0.2447]], "relaxed_in": "r²SCAN", "starting_structure": "a calculated one from the Alexandria database"}, "ground_state": {"method": "r²SCAN", "program": "our DFT code", "energy_above_hull_meV_per_atom": 23, "magnetic_order": "none"}, "notes_on_the_results": {"notes": ["The band edges are HSE06's, by our DFT code, 4.9 eV apart. Aligned by the mean electrostatic potential, HSE06's valence-band top lies 0.97 eV below r²SCAN's, and its conduction-band bottom 0.17 eV above r²SCAN's, whose gap is 3.74 eV with the supercell's settings. Unless it is said below, a deep level stays put while those edges move, so its depth changes by that edge's shift.", "The defect's levels aren't settled, since at a charge of +2 the whole cell rearranged. Started from the same rearrangement, the perfect supercell gains nothing that matters in PBEsol, so the rearrangement is the defect's own, and reaches too far for this cell.", "The study goes on without counting those runs of the defect, so none of the numbers below is settled. As the Fermi level rises through the gap, the defect's charge goes from +2 to +1, then 0. (+2/+1) lies 4.66 eV above the valence-band top and 0.22 eV below the conduction-band bottom. (+1/0) lies 4.82 eV above the valence-band top and 0.06 eV below the conduction-band bottom. At a charge of +1 and 0 the electron has a wide orbital made of the band's own states, so that electron's energy is counted from the conduction-band bottom, and moves with it from r²SCAN to HSE06.", "At a charge of +2, it has 4 O at 1.81 to 2.02 Å, and 2 Zn atoms have moved 0.7 to 0.8 Å away from it. At a charge of +1, with one unpaired electron, it has 4 O at 1.82 to 2.04 Å, and 2 Zn atoms have moved 0.7 Å away from it. At a charge of 0, it has 4 O at 1.84 to 2.05 Å, and 2 Zn atoms have moved 0.7 Å away from it.", "Formation energy, not settled: 5.85 eV with the Fermi level in mid-gap (0.97 eV at the valence-band top and 10.45 eV at the conduction-band bottom), under the conditions of growth that favour the defect most, with a chemical potential, counted from the element at 0 K, of −2.67 eV for Mg, in equilibrium with elemental Zn, solid MgO from the Materials Project and solid ZnO from the Materials Project. Under the conditions that favour it least, it costs 2.17 eV more. These energies put the crystal 23 meV per atom above its competing phases of other formulas, which is within the functional's error, so it is taken as level with them, which narrows the chemical potentials' range or fixes them.", "At a charge of +1 the defect can capture a hole from the valence-band top, which frees 4.66 eV. Its luminescence isn't settled, since its levels aren't, so these numbers are only for information. The atoms then move, by 0.6 amu^½ Å in mass-weighted distance, and give 0.45 eV to phonons, so the emission peaks at 4.21 eV. Of that relaxation, 0.37 eV is the correction for the cell's size, mostly for the ions' polarisation beyond it. The motion and its forces are only those within the cell. They relax too little within the cell for the phonons' energy to be told from noise, but by a classical estimate the band is 0.36 eV wide at half its height at 300 K. As it came, that energy is 75 meV, for a Huang–Rhys factor of 6.0, which is only for information. The two states' parabolas cross 9.8 eV up, which is the classical barrier to capture without light. Any error in HSE06's gap passes into these energies.", "At a charge of +2 at least one starting structure didn't settle, or rearranged the whole cell, and is left out. No run was made at a negative charge, since the search stops where PBEsol shows no level of the defect's own for more electrons, so such a state isn't ruled out. Not every starting structure settled in the search for a distortion that traps an electron at a charge of +2, so a lower state at a charge of +1 may have been missed.", "These further numbers aren't settled. Another state at a charge of +2 isn't counted, since the whole cell rearranged. If it is counted, then by r²SCAN's own states, at +2, +1 and 0, the charge is +2 throughout the gap. The formation energy in mid-gap is then 3.86 eV, under the conditions of growth that favour the defect most. At a charge of +1 the search for a trapped electron found one that is bound by 1.25 eV, but without the electron that structure relaxes in PBEsol to 1.38 eV below the counted one at +2. The distortion that traps the electron costs 1.33 eV, so that its light would peak at 2.31 eV.", "Another form of this crystal is 1 meV per atom lower, so this one may be unstable to a distortion that this supercell can't hold."], "on_the_method": {"known_error": "This sort of defect wasn't checked systematically, but donors' levels deeper than 0.1 eV were 0.4 eV from measured ones on average, and anion vacancies' 0.6 eV; formation energies were 0.5 eV off for Schottky and Frenkel pairs, nearly all in halides, and a like calculation of neutral oxygen vacancies was 0.8 eV off."}}, "run_times": {"this_property": ["Our DFT code, r²SCAN single point (8 atoms, 120 k-points): 6 s on 4 vCPUs (AMD EPYC).", "Our DFT code, HSE06 single point with band energies (8 atoms, 108 k-points, bands at 4 k-points): 30 s on 16 vCPUs (AMD EPYC).", "Our DFT code, r²SCAN single point with band energies (8 atoms, 256 k-points, bands at 4 k-points): 6 s on 4 vCPUs (AMD EPYC).", "Our DFT code, r²SCAN DFPT Γ-point phonons, permittivity and Born charges with their ground state (8 atoms, 120 k-points, further k-points of its own for the field's response): 13 s on 16 vCPUs (AMD EPYC).", "pydefect, finite-size charge corrections, 12 runs: 2 to 6 s each on 4 vCPUs, summing to 33 s.", "Its runs, timed or not, include those on the perfect crystal, and any on an element, but not those behind its hull of competing phases."]}}